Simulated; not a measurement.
{"formula": "SrLa2Bi2", "space_group": "P4/mbm", "property": "magnetic ground state among collinear orders", "method": {"name": "r²SCAN+rVV10", "program": "dft", "known_error": "On metals with no moment on V to Ni or in an f shell in our tests, it told rightly whether a magnet has a net moment or is an antiferromagnet in 4 of 7, gave moments to 7 of 18 that have no magnetic order, and made weak magnets' moments several times too large. Its competing phases and elements may have used any of our builds. Put on one zero, their energies agreed within 0.13 meV per atom in nine of ten, but about one magnetic run in fifty ended in another state."}, "notes": ["The moments are spins alone, and a site's is that within a sphere whose radius is about 0.4 of its atom's shortest bond.", "The values leave out spin–orbit coupling."], "caution": "Some of these results are doubtful; see the notes after them.", "structure": {"cell": {"a": 8.898, "c": 4.458}, "sites": [["Sr", "2a", 0, 0, 0], ["La", "4h", 0.1522, 0.6522, 0.5], ["Bi", "4g", 0.3499, 0.8499, 0]], "relaxed_in": "r²SCAN+rVV10", "starting_structure": "a calculated one from the Alexandria database"}, "values": {"magnetic_order": "antiferromagnetic", "kind_of_order_is_decided_in_this_method": true, "net_moment_μB_per_formula_unit": 0.0, "site_moments_μB": {"La": [0.1, -0.1]}, "list_of_orders": [{"order": "the ground state's order", "energy_meV_per_magnetic_atom": -12.8}, {"order": "no moments", "energy_meV_per_magnetic_atom": 0}]}, "ground_state": {"method": "r²SCAN+rVV10", "program": "dft", "energy_above_hull_meV_per_atom": 47}, "notes_on_the_results": {"notes": ["By their coarse meshes of k-points, the list's energies can be several meV off.", "Spins are opposed in all of the La–La pairs at 3.83 Å and in none at 4.46 Å. The spins form alternating (100) layers, 1.7 to 2.7 Å apart. Only some starts reach its moments, and DFT often gives such a metal moments that the real one lacks, so this one's may not be real.", "This is the lowest state found from eight collinear starts. The list's distances and energies, per La, are from rougher runs with fewer k-points, on the structure relaxed from parallel spins. With the two compared states relaxed and with the full k-points, this state lies 14.1 meV per La below the state without moments. The list leaves out further states, from −5.4 up.", "In its magnetic order, a distortion strains the crystal by up to 0.4%, which is averaged out in the structure that is given."]}}